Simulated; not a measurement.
{"formula": "Sr0.938Cr0.062O", "space_group": "Fm-3m", "property": "random alloy", "of": {"alloy": "Sr1-xCrxO", "x": 0.062}, "method": {"name": "r²SCAN on a special quasirandom cell of 64 atoms, at 0 K and without the entropy of mixing; the gap is HSE06's without spin–orbit coupling, from that cell's highest filled level to its lowest empty one", "program": "The DFT code, and icet 4.0 for the arrangement", "known_error": "In our tests on 44 magnetic insulators of 3d metals, HSE06 missed the measured gap, mostly an edge of absorption, by 0.7 eV on average, and was usually too wide."}, "notes": ["The gap is that of one small arrangement, whose outermost levels may lie on a few atoms, so it can differ in a larger cell.", "In our tests two codes' mixing energies differed by up to 1.3 meV per atom, which here would be 0.04 eV in the interaction parameter.", "The cell's spins were started in the antiferromagnetic order that was found for CrO. No other start was tried, so a lower state may exist, and a real alloy's spins may be disordered. The mixing energy is taken from each end member's own lowest state, which for SrO has no moments.", "Without a U, r²SCAN's gap in a compound with moments on an open d shell can be several times too narrow, or missing.", "HSE06 can hold up the moments of an open d shell, and open a false gap in a compound that is really a metal, or make a real gap far too wide.", "r²SCAN can choose the wrong magnetic order for an end member, or give one to a crystal that really has none.", "The cell holds only 2 Cr atoms, so it is a rough stand-in for a random alloy.", "The distances are means over each shared site's 6 nearest atoms.", "The formation energy is relative to fcc Sr (ferromagnetic in r²SCAN, unlike the real metal; the moments lower that metal by about 8 meV per Sr atom), antiferromagnetic bcc Cr and O₂ molecules."], "caution": "Some of these results are doubtful; see the notes after them.", "structure": {"cell": {"a": 5.122}, "sites": [[{"Sr": 0.938, "Cr": 0.062}, "4a", 0, 0, 0], ["O", "4b", 0.5, 0.5, 0.5]], "relaxed_in": "r²SCAN", "starting_structure": "one between the relaxed SrO and CrO, both begun in the structure of SrO, which is a measured one from the Crystallography Open Database"}, "values": {"band_gap_eV": 2.94, "mixing_energy_meV_per_atom": 31.5, "interaction_parameter_eV_per_shared_site": 1.074, "formation_energy_eV_per_atom": -2.861, "net_spin_moment_μB_per_atom": 0.0, "mean_sizes_of_spin_moments_in_atomic_spheres_μB": {"Cr": 3.15}, "density_g_per_cm3": 5.01, "volume_Å3_per_atom": 16.79, "volume_above_vegards_law_percent": 0.8, "mean_nearest_neighbour_distances_Å": {"Sr–O": 2.58, "Cr–O": 2.4}}, "ground_state": {"method": "r²SCAN", "program": "dft", "energy_above_hull_meV_per_atom": 62}, "notes_on_the_results": {"notes": ["By a learned potential, CrO would distort in this structure and gain 130 meV per atom. Its energy and volume leave that out, while the alloy's cell was free to distort, so the mixing energy may be too low, and the departure from Vegard's law may be the distortion's.", "Among measured and predicted phases the hull is of SrO (Fm-3m), Sr3Cr2O6 (R-3c) and Cr, and lies 31 meV per atom below the end members in this structure, from which the mixing energy is taken.", "The search for the arrangement kept half of the Cr atoms on the sites of each direction of spin, as a random alloy has them on average.", "The structure is the supercell's average, in SrO's symmetry, and the atoms lie up to 0.43 Å from its sites. A learned potential took the relaxation's first steps, and DFT finished it."]}, "run_times": {"this_property": ["The learned potential PET-MAD, first guess at the structure, which DFT may not use (2 atoms): 15 s on 4 vCPUs (Intel Xeon).", "r²SCAN single point, 2 runs (2 atoms): 3 s (7×7×7 k-mesh, spin-polarised) and 5 s (10×10×10 k-mesh) on 4 vCPUs (Intel Xeon).", "r²SCAN single point (64 atoms, 120 k-points, spin-polarised): 12 min on 16 vCPUs (Intel Xeon).", "r²SCAN relaxation (2 atoms, 7×7×7 k-mesh, 5 steps): 3 s on 4 vCPUs (Intel Xeon 6975P-C).", "r²SCAN relaxation (64 atoms, 48 k-points, spin-polarised, 6 steps): 7.6 min on 16 vCPUs (Intel Xeon).", "r²SCAN single point with band energies, 3 runs (2 atoms, 7×7×7 k-mesh): from 4 s (bands at 6 k-points) to 8 s (bands at 68 k-points) on 4 vCPUs (Intel Xeon), summing to 17 s.", "r²SCAN single point with band energies, 2 runs (64 atoms, 120 k-points, spin-polarised): 15 min (bands at 37 k-points) and 21 min (bands at 20 k-points) on 16 vCPUs (Intel Xeon).", "The learned potential PET-OMat, first guess at the structure, which DFT may not use (2 atoms): 6 s on 4 vCPUs (Intel Xeon).", "r²SCAN single point, 10 runs (spin-polarised): from 6 s (2 atoms, 8×8×8 k-mesh) to 11 s (4 atoms, 512 k-points, light settings) on 4 vCPUs (Intel Xeon), summing to 78 s.", "r²SCAN relaxation, 5 runs (spin-polarised): from 6 s (2 atoms, 12×12×12 k-mesh, 5 steps) to 23 s (4 atoms, 864 k-points, 9 steps) on 4 vCPUs (Intel Xeon), summing to 75 s.", "r²SCAN relaxation (4 atoms, 4,950 k-points, spin-polarised, 5 steps): 11 s on 16 vCPUs (Intel Xeon).", "r²SCAN single point with band energies (4 atoms, 4,950 k-points, bands at 442 k-points, spin-polarised): 8 s on 16 vCPUs (Intel Xeon).", "The learned potential PET-OMat, relaxations of the shaken end members, with the choice of their supercell (64 atoms): 27 s on 4 vCPUs (Intel Xeon).", "icet and the learned potential PET-OMat, search for a special quasirandom structure, and its relaxation to start DFT from, 2 runs (64 atoms): 22 to 25 s each on 4 vCPUs (Intel Xeon).", "HSE06 single point with band energies (64 atoms, 8 k-points, bands at 1 k-point, spin-polarised): 24 min on 32 vCPUs (Intel Xeon).", "Together these used 28 vCPU-hours.", "Its runs, timed or not, include those on its pure end members."]}}